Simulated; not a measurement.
{"formula": "Ag8CuF6", "space_group": "P-1", "property": "relaxed structure and formation energy", "method": {"name": "r²SCAN", "program": "dft", "known_error": "On oxides and halides in our tests, it missed measured formation enthalpies by 0.07 eV per atom and volumes by 1% on average. Its competing phases and elements may have used any of our builds. Put on one zero, their energies agreed within 0.13 meV per atom in nine of ten, but about one magnetic run in fifty ended in another state."}, "notes": ["A learned potential took the relaxation's first steps, and DFT finished it. No distortion of lower symmetry was looked for, except any that an order of spins or orbitals brings, so the crystal may be unstable against one.", "The hull is built from a list of measured and predicted phases of these elements, in the same method. Most of those were relaxed by a learned potential and then loosely by DFT, which in a few left the potential's cell as it was.", "In our tests the cohesive energies of 22 transition metals missed by 0.4 eV per atom on average, and a compound carries its elements' errors in proportion.", "The states at the Fermi level are averaged over about 0.1 eV.", "A label such as Ag1 counts that element's sites, in the structure's order.", "The formation energy is relative to fcc Ag, fcc Cu and F₂ molecules.", "Our list of phases has no other structure of this formula, so none was compared.", "Without a U, r²SCAN can turn an insulating oxide or halide with moments into a metal.", "r²SCAN can give a metal moments that are too large, or that the real one lacks, and can choose the wrong order."], "caution": "Some of these results are doubtful; see the notes after them.", "values": {"formation_energy_eV_per_atom": -0.962, "energy_above_hull_meV_per_atom": 82, "cohesive_energy_eV_per_atom": 3.1, "band_gap_eV": 0.0, "states_at_fermi_level_per_eV_per_atom": 0.14, "unenhanced_sommerfeld_coefficient_mJ_per_K2_per_mol_of_atoms": 0.33, "density_g_per_cm3": 8.0, "volume_Å3_per_atom": 14.4, "magnetic_order": "ferromagnetic", "kind_of_order_is_decided_in_this_method": false, "net_moment_μB_per_formula_unit": 0.93, "dimensions_of_bonding": 3, "is_polar": false, "nearest_neighbours_Å": {"Cu–F": 1.91, "Ag–F": 2.34}, "neighbours": {"Ag1 and Ag2": "3 F (1 at 2.34 to 2.36 and 2 at 2.76 to 2.99 Å) and 10 Ag at 2.76 to 3.28 Å", "Ag3": "6 F at 2.37 to 2.56 Å and 3 Ag (1 at 2.93, 1 at 3.00 and 1 at 3.02 Å)", "Ag4": "2 F at 2.38 and 2.59 Å and 10 Ag at 2.76 to 3.28 Å [1 more F at 3.03 Å]", "Cu": "6 F (2 at 1.91, 2 at 1.92 and 2 at 2.22 Å) [CuF₆ octahedron, uneven bonds, angles 85 to 95°]", "F1": "1 Cu at 1.92 Å and 3 Ag (1 at 2.36, 1 at 2.45 and 1 at 2.50 Å)", "F2": "1 Cu at 2.22 Å and 5 Ag at 2.34 to 2.76 Å", "F3": "1 Cu at 1.91 Å and 4 Ag at 2.38 to 2.82 Å"}, "shortest_distances_of_other_pairs_Å": {"Ag–Cu": 3.2}, "lowest_mixture_of_other_formulas": [{"formula": "Ag2F", "space_group": "P-3m1", "share_of_atoms": 0.8, "formation_energy_eV_per_atom": -0.847, "structure_is_from": "the Materials Project"}, {"formula": "CuF2", "space_group": "P2_1/c", "share_of_atoms": 0.2, "formation_energy_eV_per_atom": -1.833, "structure_is_from": "the Materials Project"}], "energy_above_that_mixture_meV_per_atom": 82}, "structure": {"cell": {"a": 5.436, "b": 5.462, "c": 8.878, "alpha": 91.17, "beta": 106.09, "gamma": 119.75}, "sites": [["Ag", "2i", 0.0975, 0.8896, 0.6271], ["Ag", "2i", 0.2686, 0.7846, 0.3743], ["Ag", "2i", 0.3887, 0.6873, 0.0844], ["Ag", "2i", 0.4051, 0.5236, 0.6258], ["Cu", "1a", 0, 0, 0], ["F", "2i", 0.0205, 0.7364, 0.8657], ["F", "2i", 0.1537, 0.3063, 0.8378], ["F", "2i", 0.3963, 0.1271, 0.1402]], "relaxed_in": "r²SCAN", "before_relaxation": {"source": "a calculated one from the Alexandria database", "space_group": "R-3", "cell": {"a": 5.672, "c": 24.58}, "sites": [["Ag", "6c", 0, 0, 0.3088], ["Ag", "18f", 0.0159, 0.3122, 0.2093], ["Cu", "3a", 0, 0, 0], ["F", "18f", 0.0088, 0.4244, 0.7173]]}}, "notes_on_the_results": {"notes": ["Another state ties with parallel spins, which are shown by convention.", "The crystal's relaxation began in space group R-3 with 15 atoms in the primitive cell, and didn't keep that symmetry.", "Through their 3 F, Ag1 and Ag2 each share edges with 2 Ag and 1 Cu, and corners with 7 Ag (Ag–F–Ag 62 to 158°) and 1 Cu. Through its 6 F, Ag3 shares edges with 8 Ag and 3 Cu, and corners with 6 Ag (Ag–F–Ag 74 to 158°). Through its 2 F, Ag4 shares an edge with 1 Ag, and corners with 6 Ag (Ag–F–Ag 68 to 134°) and 2 Cu. Through its 6 F, Cu shares edges with 10 Ag, and corners with 8 Ag.", "The magnetic order is undecided, since the lowest states are too close to rank with confidence.", "The starting structure's symmetry leaves electrons in a partly filled degenerate level, so strains that split it were tried too, and led to this state."]}, "run_times": {"relaxation_and_ground_state": ["The learned potential PET-MAD, first guess at the structure, which DFT may not use (15 atoms): 14 s on 4 vCPUs (AMD EPYC).", "r²SCAN single point, 3 runs (15 atoms): from 21 s (49 k-points, spin-polarised) to 34 s (196 k-points, light settings) on 4 vCPUs (Intel Xeon), summing to 81 s.", "r²SCAN single point, 34 runs (spin-polarised): from 9 s (15 atoms, 196 k-points, light settings) to 4.8 min (30 atoms, 250 k-points) on 16 vCPUs, summing to 25 min.", "r²SCAN relaxation, 5 runs (spin-polarised): from 20 s (15 atoms, 196 k-points, 2 steps) to 5.3 min (30 atoms, 96 k-points, 16 steps) on 16 vCPUs (Intel Xeon), summing to 14 min.", "r²SCAN single point with band energies, 2 runs (15 atoms, 450 k-points, bands at 269 k-points, spin-polarised): 88 s to 2.6 min each on 16 vCPUs (Intel Xeon).", "Together these used 12 vCPU-hours."]}}